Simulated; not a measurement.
{"material": "amorphous Bi₄₄Te₅₆ oxide", "nominal_atomic_percent": {"Bi": 15.83, "O": 64.03, "Te": 20.14}, "how_its_cells_were_made": "The learned potential PET-MAD-S 1.6 cooled 6 melts of about 101 atoms (starting temperature 3200 to 4200 K) at 71 to 92 K/ps, with its pressure corrected to DFT's, to 45% of their starting temperature, and then to 300 K in a few ps. VASP, in r²SCAN+rVV10 without spin, then relaxed each glass's atoms and volume at 0 K. Springs kept the hot anions from pairing. So fast a quench leaves more disorder than a real glass has, and the composition may really crystallise or unmix.", "cell": "Number 3 of 6. One cell's values scatter about the glass's.", "atoms_in_the_cell": {"Bi": 16, "O": 66, "Te": 21}, "structure": {"method": "A learned potential's quench, last relaxed in r²SCAN+rVV10 by our DFT code.", "cubic_cell_side_angstrom": 11.99, "positions_angstrom": {"Bi": [[1.49, 9.79, 0.92], [11.53, 9.41, 10.03], [4.8, 6.52, 10.37], [11.75, 3.66, 3.49], [1.75, 8.83, 7.12], [7.95, 3.31, 9.4], [3.89, 7.86, 3.54], [10.59, 0.38, 2.11], [5.51, 6.5, 6.35], [1.22, 11.0, 4.31], [5.41, 2.56, 0.19], [2.03, 5.32, 6.45], [1.1, 5.85, 0.35], [2.82, 11.45, 9.37], [4.47, 0.12, 2.65], [7.44, 9.38, 3.95]], "O": [[1.48, 7.94, 3.16], [1.68, 2.97, 2.92], [10.65, 11.02, 8.99], [3.23, 10.85, 11.65], [5.24, 2.01, 3.93], [6.07, 3.87, 2.04], [6.91, 2.88, 7.12], [11.22, 9.75, 1.97], [11.82, 4.34, 8.65], [8.71, 11.29, 3.01], [5.61, 8.46, 4.95], [4.87, 10.93, 9.52], [5.04, 5.45, 0.18], [7.44, 9.7, 8.93], [5.82, 0.63, 1.06], [1.53, 6.94, 7.78], [0.41, 10.75, 11.36], [6.68, 0.07, 7.77], [3.6, 2.1, 1.44], [5.91, 4.37, 9.5], [9.25, 8.13, 4.6], [11.72, 7.61, 5.52], [0.76, 2.7, 5.66], [1.8, 5.4, 10.16], [1.59, 11.42, 2.26], [7.81, 1.06, 5.34], [6.23, 11.4, 3.85], [6.5, 7.1, 8.43], [9.06, 1.3, 0.68], [3.25, 11.13, 7.18], [0.74, 0.29, 6.55], [7.69, 3.43, 11.59], [8.11, 5.47, 2.98], [7.74, 6.1, 5.83], [9.46, 1.76, 3.39], [2.27, 3.41, 8.05], [4.09, 5.22, 7.77], [2.59, 0.65, 4.56], [3.51, 6.46, 5.19], [5.6, 6.66, 2.65], [10.04, 5.42, 4.89], [1.78, 9.62, 9.13], [11.86, 5.36, 2.07], [11.49, 2.44, 1.47], [7.71, 10.05, 5.9], [11.73, 7.84, 0.17], [0.85, 5.47, 4.39], [3.39, 9.86, 4.78], [11.28, 5.24, 11.33], [6.6, 7.72, 10.98], [11.74, 0.61, 4.11], [3.88, 8.2, 11.61], [4.49, 9.8, 1.84], [10.37, 11.24, 5.92], [1.73, 3.75, 0.24], [9.17, 5.3, 9.37], [3.53, 3.32, 10.2], [9.84, 8.91, 7.36], [9.68, 9.47, 11.47], [3.97, 8.54, 7.18], [10.81, 1.61, 8.1], [3.43, 3.3, 5.47], [5.83, 4.57, 4.88], [8.64, 0.89, 9.58], [5.97, 1.61, 9.91], [10.13, 2.88, 10.64]], "Te": [[4.5, 3.5, 8.52], [4.62, 10.07, 6.24], [1.5, 3.58, 9.79], [10.97, 5.76, 9.52], [4.81, 9.79, 11.97], [6.56, 5.63, 1.44], [10.18, 8.52, 1.02], [7.77, 7.95, 9.49], [6.62, 11.84, 9.71], [4.48, 3.73, 3.84], [9.48, 3.11, 0.41], [11.09, 1.11, 5.95], [6.23, 1.36, 6.36], [9.88, 7.18, 6.06], [8.2, 4.69, 4.66], [2.3, 1.69, 6.13], [9.01, 10.6, 7.16], [1.67, 2.14, 1.22], [10.52, 0.84, 9.78], [7.69, 0.88, 3.33], [11.94, 6.94, 3.58]]}}, "density": {"method": "The volume that VASP's r²SCAN+rVV10 gave after the learned potential's quench.", "known_error": "It was 4% from the measured density (root mean square) in 45 oxide glasses and dense films.", "g_per_cm3": 6.82}, "thermal_conductivity": {"method": "Calculated by the harmonic theory of Allen and Feldman, in r²SCAN+rVV10 without spin, by our plane-wave PAW DFT code. That relaxed the cell's atoms again at its volume, to 0.003 eV/Å, and found its force constants by perturbation theory, at 500 eV and Γ. They were interpolated to 4×4×4 wavevectors, with the long-ranged forces of the Born charges. A mode's diffusivity sums its couplings to the others by the heat flux, and we gave that sum's delta function a Gaussian's standard deviation of 0.79 meV, which is four spacings of the lower half of the modes. The modes have Bose–Einstein statistics, and the structure is frozen at every temperature. Anharmonicity, the long free paths of sound waves, any electrons' heat and a film's interfaces are left out.", "known_error": "It usually reads low, and it failed its check on films. For about 55 bulk oxide glasses at room temperature, it gave a median 0.8 of the measured value, and 0.65 to 1.1 for eight in ten. About a quarter of those were measured as diffusivities, which we multiplied by our own heat capacities. For 19 oxide and nitride films the median was 0.8 too, but that range was 0.5 to 1.6, and it predicted the changes between one laboratory's films no better than assuming none. In–Zn and In–Ga–Zn oxides read 0.45 to 0.75, and no oxide of Hf or Zr could be checked. Other temperatures are nearly unchecked, and the cold values can be much lower still, as Si₃N₄'s was at 100 K.", "at_300_k_w_per_m_k": 0.466, "along_x_y_and_z_at_300_k_w_per_m_k": [0.503, 0.439, 0.455], "by_temperature_w_per_m_k": {"100 K": 0.273, "150 K": 0.35, "200 K": 0.403, "250 K": 0.44, "300 K": 0.466, "400 K": 0.498, "500 K": 0.516, "600 K": 0.526}}, "dielectric_response": {"method": "Perturbation theory in r²SCAN+rVV10 by our DFT code, on a shifted 2×2×2 mesh, with the ions' part from the harmonic modes at Γ. One soft mode can dominate that part in a cell.", "known_error": "These weren't themselves checked against measurements. In 356 oxide cells both constants were a median 2% above those of a method in VASP, whose static constant erred by about 25% against measured oxides. That one was 1.6 to 1.8 times too high for five of nine films with much La or Zr, and only 0.4 to 0.6 of the four highest measured constants, those of Nb₂O₅, SrTa₂O₆, LaLuO₃ and a bismuth borate.", "electronic_dielectric_constant": 4.8, "static_dielectric_constant": 26.5, "mean_born_charges_e": {"Bi": 4.27, "O": -2.33, "Te": 4.08}}, "run_times": ["r²SCAN+rVV10 relaxation, perturbation theory with a field and Allen–Feldman sums in our DFT code (103 atoms): 987 s on 16 vCPUs (AMD EPYC)."]}